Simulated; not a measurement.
{"formula": "Pd3Cu2Ga", "space_group": "Cmmm", "property": "relaxed structure and formation energy", "method": {"name": "r²SCAN", "program": "dft", "known_error": "On alloys and other crystals with few anions or none in our tests, it missed measured formation enthalpies by 0.05 eV per atom and volumes by 1.5% on average. Its competing phases and elements may have used any of our builds. Put on one zero, their energies agreed within 0.13 meV per atom in nine of ten, but about one magnetic run in fifty ended in another state."}, "notes": ["DFT took every step of the relaxation. No distortion of lower symmetry was looked for, except any that an order of spins or orbitals brings, so the crystal may be unstable against one.", "The hull is built from a list of measured and predicted phases of these elements, in the same method. Most of those were relaxed by a learned potential and then loosely by DFT, which in a few left the potential's cell as it was.", "In our tests the cohesive energies of 22 transition metals missed by 0.4 eV per atom on average, and a compound carries its elements' errors in proportion.", "The states at the Fermi level are averaged over about 0.1 eV.", "A label such as Pd1 counts that element's sites, in the structure's order.", "The formation energy is relative to fcc Pd (ferromagnetic in r²SCAN, unlike the real metal; the moments lower that metal by about 10 meV per Pd atom), fcc Cu and α-Ga.", "Our list of phases has no other structure of this formula, so none was compared."], "values": {"formation_energy_eV_per_atom": -0.383, "energy_above_hull_meV_per_atom": 14, "cohesive_energy_eV_per_atom": 4.2, "band_gap_eV": 0.0, "states_at_fermi_level_per_eV_per_atom": 0.27, "unenhanced_sommerfeld_coefficient_mJ_per_K2_per_mol_of_atoms": 0.63, "density_g_per_cm3": 10.55, "volume_Å3_per_atom": 13.54, "magnetic_order": "none", "dimensions_of_bonding": 3, "is_polar": false, "nearest_neighbours_Å": {"Pd–Ga": 2.55, "Pd–Cu": 2.59}, "neighbours": {"Pd1": "2 Ga at 2.55 Å, 6 Cu (2 at 2.59, 2 at 2.60 and 2 at 2.62 Å) and 4 Pd at 2.92 Å", "Pd2": "3 Ga (2 at 2.58 and 1 at 2.64 Å), 5 Cu at 2.60 to 2.65 Å and 4 Pd (2 at 2.87 and 2 at 2.92 Å)", "Cu1": "8 Pd (4 at 2.59 and 4 at 2.65 Å) and 4 Cu at 2.91 Å", "Cu2": "8 Pd (4 at 2.60 and 4 at 2.62 Å) and 4 Ga at 2.83 Å", "Cu3": "8 Pd (2 at 2.60, 2 at 2.61 and 4 at 2.63 Å) and 4 Cu (2 at 2.89 and 2 at 2.91 Å)", "Ga": "8 Pd (2 at 2.55, 4 at 2.58 and 2 at 2.64 Å), 2 Cu at 2.83 Å and 2 Ga at 3.05 Å"}, "lowest_mixture_of_other_formulas": [{"formula": "Pd4Cu3Ga", "space_group": "I4/mmm", "share_of_atoms": 0.667, "formation_energy_eV_per_atom": -0.349, "structure_is_from": "Alexandria"}, {"formula": "Pd2CuGa", "space_group": "I4/mmm", "share_of_atoms": 0.333, "formation_energy_eV_per_atom": -0.495, "structure_is_from": "OQMD"}], "energy_above_that_mixture_meV_per_atom": 14}, "structure": {"cell": {"a": 4.103, "b": 12.336, "c": 6.418}, "sites": [["Pd", "4k", 0, 0, 0.2458], ["Pd", "8n", 0, 0.3314, 0.2567], ["Cu", "2b", 0.5, 0, 0], ["Cu", "2c", 0.5, 0, 0.5], ["Cu", "4i", 0, 0.1676, 0], ["Ga", "4j", 0, 0.1585, 0.5]], "relaxed_in": "r²SCAN", "before_relaxation": {"source": "a calculated one from the Alexandria database", "space_group": "Cmmm", "cell": {"a": 4.161, "b": 12.53, "c": 6.468}, "sites": [["Pd", "4k", 0, 0, 0.2459], ["Pd", "8n", 0, 0.3311, 0.2572], ["Cu", "2b", 0.5, 0, 0], ["Cu", "2c", 0.5, 0, 0.5], ["Cu", "4i", 0, 0.1674, 0], ["Ga", "4j", 0, 0.1581, 0.5]]}}, "notes_on_the_results": {"notes": ["The relaxed crystal is itself among the listed phases, one from Alexandria.", "No lower state came from starting with parallel spins."]}, "run_times": {"relaxation_and_ground_state": ["The learned potential PET-MAD, first guess at the structure, which DFT may not use (12 atoms): 15 s on 4 vCPUs (AMD EPYC).", "r²SCAN single point, 10 runs (12 atoms): from 11 s (192 k-points, light settings) to 26 s (540 k-points) on 4 vCPUs (AMD EPYC), summing to 3.0 min.", "r²SCAN relaxation, 4 runs (12 atoms): from 8 s (120 k-points, 5 steps) to 20 s (540 k-points, 5 steps) on 16 vCPUs (AMD EPYC), summing to 52 s.", "r²SCAN single point with band energies (12 atoms, 300 k-points, bands at 220 k-points): 14 s on 16 vCPUs (AMD EPYC).", "Together these used 30 vCPU-minutes."]}}